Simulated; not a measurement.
{"formula": "AgAu(CN)4", "space_group": "P2/c", "property": "effective masses", "method": {"name": "r²SCAN without spin–orbit coupling or phonons, as the bare bands' conductivity masses, averaged over each edge's carriers at 300 K", "program": "The DFT code and BoltzTraP2 26.3.1", "known_error": "We have no test on bands as narrow as its holes', whose masses depend strongly on the functional, and whose real carriers often hop as small polarons, while in our tests the electrons' masses of 12 semiconductors were 8% off HSE06's."}, "notes": ["A carrier's mass is the harmonic mean over directions.", "The distance to the next band is the least at one k-point, among the states within 0.1 eV of the edge.", "A density-of-states mass gives the effective density of states at 300 K, and can lie under the conductivity mass where a band isn't parabolic.", "Spin–orbit coupling on its heavy atoms can change the masses markedly.", "Coordinates of k are in the reciprocal axes of the conventional cell.", "The remaining notes are on the crystal's structure and ground state.", "The gap in r²SCAN is typically 20 to 30% too narrow, by our tests."], "values": {"electron_mass_mₑ": 1.6, "electron_masses_by_direction_mₑ": {"at 24° from a": 1.3, "along b": 1.5, "at 15° from [101]": 2.4}, "electron_density_of_states_mass_mₑ": 2.2, "effective_density_of_conduction_states_at_300_K_per_cm3": 8.3e+19, "conduction_bottom_at": "near k = (0.11, 0, 0.33)", "distance_to_the_next_conduction_band_eV": 0.0, "hole_mass_mₑ": 7.8, "hole_masses_by_direction_mₑ": {"at 8° from a": 4.9, "along b": 7.4, "at 8° from the normal to the ab plane": 22}, "hole_density_of_states_mass_mₑ": 6.3, "effective_density_of_valence_states_at_300_K_per_cm3": 4e+20, "valence_top_at": "zone-boundary point k = (0.5, 0, 0)", "distance_to_the_next_valence_band_eV": 0.0}, "structure": {"cell": {"a": 6.072, "b": 5.245, "c": 13.075, "beta": 109.3}, "sites": [["Ag", "2e", 0, 0.2645, 0.25], ["Au", "2b", 0.5, 0.5, 0], ["C", "4g", 0.3043, 0.4578, 0.095], ["C", "4g", 0.3368, 0.2043, 0.9109], ["N", "4g", 0.1916, 0.4282, 0.1498], ["N", "4g", 0.2477, 0.0266, 0.8628]], "relaxed_in": "r²SCAN", "starting_structure": "a calculated one from the Materials Cloud three-dimensional crystals database, as copied in the data set Massive Atomic Diversity"}, "ground_state": {"method": "r²SCAN", "program": "dft", "energy_above_hull_meV_per_atom": 586, "magnetic_order": "none"}, "run_times": {"this_property": ["r²SCAN single point with band energies, 6 runs (20 atoms, 24 k-points): from 11 s (bands at 46 k-points) to 33 s (bands at 320 k-points) on 16 vCPUs (AMD EPYC), summing to 2.5 min.", "r²SCAN single point with band energies (20 atoms, 24 k-points, bands at 1 k-point): 9 s on 4 vCPUs (AMD EPYC).", "BoltzTraP2, band interpolation and Boltzmann transport (20 atoms, 9 bands, 588 irreducible k-points): 20 s on 4 vCPUs (AMD EPYC).", "Together these used 41 vCPU-minutes."]}}